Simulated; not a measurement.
{"formula": "BeSiAsP", "space_group": "I2_12_12_1", "property": "effective masses", "method": {"name": "r²SCAN without spin–orbit coupling or phonons, as the bare bands' conductivity masses, averaged over each edge's carriers at 300 K", "program": "The DFT code and BoltzTraP2 26.3.1", "known_error": "In our tests against HSE06 with spin–orbit coupling, r²SCAN's mean masses were 8% off for the electrons of 12 semiconductors and 13% off for the holes of nine, which were mostly too light."}, "notes": ["A carrier's mass is the harmonic mean over directions.", "The distance to the next band is the least at one k-point, among the states within 0.1 eV of the edge.", "Coordinates of k are in the reciprocal axes of the conventional cell.", "The remaining notes are on the crystal's structure and ground state.", "The gap in r²SCAN is typically 20 to 30% too narrow, by our tests."], "structure": {"cell": {"a": 5.221, "b": 5.233, "c": 10.415}, "sites": [["Be", "4c", 0, 0.25, 0.119], ["Si", "4c", 0, 0.25, 0.6213], ["As", "4a", 0.7692, 0, 0.25], ["P", "4b", 0.25, 0.0107, 0]], "relaxed_in": "r²SCAN", "starting_structure": "a calculated one from the Open Quantum Materials Database"}, "values": {"electron_mass_mₑ": 0.38, "electron_masses_by_direction_mₑ": {"along c": 0.23, "along a": 0.5, "along b": 0.6}, "electron_density_of_states_mass_mₑ": 0.39, "effective_density_of_conduction_states_at_300_K_per_cm3": 6.1e+18, "conduction_bottom_at": "zone-boundary point k = (0, 0, 1)", "distance_to_the_next_conduction_band_eV": 0.32, "hole_mass_mₑ": 0.39, "hole_masses_by_direction_mₑ": {"along a": 0.38, "along b": 0.39, "along c": 0.41}, "hole_density_of_states_mass_mₑ": 1.2, "effective_density_of_valence_states_at_300_K_per_cm3": 3.2e+19, "valence_top_at": "Γ", "distance_to_the_next_valence_band_eV": 0.0}, "ground_state": {"method": "r²SCAN", "program": "dft", "energy_above_hull_meV_per_atom": 8, "magnetic_order": "none"}, "notes_on_the_results": {"notes": ["Two bands meet at the valence top."]}, "run_times": {"this_property": ["r²SCAN single point with band energies (8 atoms, 72 k-points, bands at 66 k-points): 11 s on 4 vCPUs (AMD EPYC).", "r²SCAN single point with band energies, 5 runs (8 atoms, 72 k-points): from 7 s (bands at 246 k-points) to 10 s (bands at 320 k-points) on 16 vCPUs (AMD EPYC), summing to 44 s.", "BoltzTraP2, band interpolation and Boltzmann transport (8 atoms, 7 bands, 795 irreducible k-points): 33 s on 4 vCPUs (Intel Xeon).", "Together these used 15 vCPU-minutes."]}}